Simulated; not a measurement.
{"material": "amorphous AlDyO₃ on 4H-SiC", "family": "amorphous insulators on GaN and silicon carbide", "design": {"channel": "4H-SiC", "host": "Dy", "guest": "Al", "share": 0.5, "nitrogen": 0}, "what": "one cell of amorphous AlDyO₃", "formula": "Al22Dy22O66", "method": "Quenched from the melt with the learned potential PET-MAD, which also gave the vibrations, and relaxed with its cell in r²SCAN (our DFT code). The gap with vibrations is from one snapshot, so its difference from the gap at rest is noisy. A gap is at Γ. It passes over one filled level for every 20 anions, and up to as many empty ones that are spread over fewer than ten atoms. The optical permittivity is from r²SCAN in VASP.", "check_against_measurements": {"summary": "Barriers for holes were compared with 18 photoemission values from three groups, mostly of simple oxides on GaN. A change of insulator within one group's values was 0.63 eV off, against 1.03 eV for predicting no change, but among the metal oxides alone it was hardly better than predicting no change. Barriers for electrons failed the same check (1.6 eV off, no better than no change), and oxynitrides, the interface's own dipole and the other properties are unchecked.", "properties": {"barrier for holes": {"bar": "missed, with an error in a change of 0.63 eV, where 0.5 was allowed and predicting no change gives 1.03", "least_change_taken_as_resolved": "0.65 eV"}}, "failed": {"barrier for electrons": "an error in a change of 1.63 eV, against a bar of 0.50 and 1.60 for predicting no change"}}, "known_limit": "Against 12 measured cases on GaN and SiC, ten of this method's conduction edges were within about 0.8 eV, as often high as low. MgO's was about 3 eV too low, and that of an oxide of Al and Ti 1.5 eV too high. So a change in the barrier for electrons between insulators was no better than predicting none. Where our DFT code holds a lanthanide's 4f shell in the core, it uses pslibrary's PAW files with an added f projector. That projector was set by agreement with VASP, so a repeat in VASP isn't wholly independent.", "caveats": ["The learned potential treated Dy as Y. DFT has Dy with its 4f shell in the core, so the edges leave out any 4f levels.", "By our own rule, a cell is partly crystallised if its cations' strongest Bragg peak is over half a perfect crystal's. Glassy ones have 0.15 to 0.4 of it, and some lie between.", "The hybrid's gaps of these glasses can miss those of real films by about 2 eV either way. Silica's is 9.9 eV against a measured 8.9 (Afanas'ev and Stesmans, 2000), and MgO's barriers on GaN are 2.3 eV for holes and 0.1 for electrons, against a measured 1.2 and 2.8 (Supardan and colleagues, 2019)."], "quench_ps": 14.1, "partly_crystallised": false, "density_g_cm3": 6.018, "optical_permittivity_zz": 3.328, "gap_ev": {"r2scan": 4.304, "hse06": 5.333, "dielectric_dependent_pbe0": 6.546, "dielectric_dependent_pbe0_with_vibrations": 6.233}, "cations": {"Al": {"anions_around": 4.227, "median_bond_angstrom": 1.782}, "Dy": {"anions_around": 6.545, "median_bond_angstrom": 2.302}}, "largest_force_left_ev_angstrom": 0.018, "structure_from_learned_potential": {"lattice_angstrom": [[11.31, 0.0, 0.0], [0.0, 11.31, 0.0], [0.0, 0.0, 11.31]], "sites_fractional": [["Al", 0.3656, 0.118, 0.8618], ["O", 0.1604, 0.9265, 0.0402], ["O", 0.4145, 0.6296, 0.556], ["Dy", 0.1117, 0.4981, 0.5725], ["O", 0.5032, 0.0447, 0.2189], ["Dy", 0.0922, 0.9518, 0.2988], ["O", 0.0198, 0.9306, 0.4848], ["O", 0.1592, 0.1001, 0.4234], ["Dy", 0.8371, 0.4207, 0.7323], ["O", 0.2006, 0.5677, 0.1444], ["O", 0.9612, 0.021, 0.8994], ["O", 0.3269, 0.7475, 0.0073], ["O", 0.6446, 0.331, 0.9767], ["Dy", 0.1313, 0.2752, 0.8173], ["O", 0.9577, 0.6886, 0.4954], ["Al", 0.4274, 0.6341, 0.9728], ["Dy", 0.356, 0.245, 0.6054], ["Dy", 0.3541, 0.7018, 0.3764], ["Dy", 0.6083, 0.0239, 0.8518], ["O", 0.3547, 0.8199, 0.7022], ["Dy", 0.0502, 0.4121, 0.1298], ["O", 0.9352, 0.4009, 0.5391], ["O", 0.5997, 0.4654, 0.7774], ["Dy", 0.1403, 0.5575, 0.8686], ["O", 0.5826, 0.6735, 0.9573], ["Al", 0.3201, 0.4765, 0.1672], ["O", 0.039, 0.7726, 0.2598], ["Al", 0.7915, 0.3853, 0.4742], ["O", 0.0888, 0.7455, 0.9019], ["Dy", 0.2374, 0.8749, 0.8582], ["O", 0.6225, 0.6861, 0.7035], ["O", 0.6027, 0.911, 0.0536], ["Dy", 0.9226, 0.8355, 0.8508], ["Al", 0.2523, 0.2106, 0.0832], ["Dy", 0.1501, 0.0195, 0.615], ["O", 0.3115, 0.3297, 0.7727], ["Al", 0.4132, 0.3754, 0.3775], ["Al", 0.6785, 0.7983, 0.9832], ["O", 0.1736, 0.6167, 0.4227], ["O", 0.4572, 0.8679, 0.4545], ["O", 0.8694, 0.3016, 0.0997], ["O", 0.2429, 0.3356, 0.1827], ["Al", 0.8975, 0.1192, 0.792], ["O", 0.5005, 0.3147, 0.2661], ["O", 0.2493, 0.1112, 0.2077], ["Dy", 0.638, 0.3936, 0.1542], ["Al", 0.8154, 0.5517, 0.2667], ["O", 0.7075, 0.3317, 0.5994], ["O", 0.0807, 0.8655, 0.703], ["O", 0.4879, 0.1713, 0.7745], ["Al", 0.3451, 0.6623, 0.6905], ["Al", 0.7776, 0.249, 0.9833], ["O", 0.3457, 0.0366, 0.5773], ["Al", 0.6463, 0.6034, 0.8295], ["O", 0.7237, 0.1005, 0.9967], ["O", 0.9682, 0.5369, 0.2836], ["Al", 0.9834, 0.8203, 0.5847], ["O", 0.7637, 0.0782, 0.7311], ["O", 0.3177, 0.2547, 0.3996], ["O", 0.3834, 0.5886, 0.8298], ["O", 0.4094, 0.9788, 0.9176], ["Dy", 0.6342, 0.8402, 0.3325], ["Al", 0.7975, 0.6813, 0.4833], ["O", 0.5816, 0.9449, 0.6623], ["O", 0.8254, 0.758, 0.0151], ["O", 0.464, 0.3804, 0.5221], ["Dy", 0.8644, 0.1696, 0.2463], ["O", 0.4857, 0.7637, 0.2339], ["Dy", 0.1217, 0.7297, 0.0935], ["Al", 0.8468, 0.6031, 0.0079], ["O", 0.7568, 0.5422, 0.5384], ["O", 0.74, 0.9848, 0.2545], ["O", 0.7619, 0.5431, 0.1217], ["O", 0.3706, 0.2143, 0.9859], ["O", 0.0069, 0.1462, 0.6833], ["Al", 0.0539, 0.0419, 0.0294], ["O", 0.6764, 0.196, 0.1968], ["Al", 0.4409, 0.9098, 0.6047], ["Al", 0.6919, 0.8239, 0.6729], ["O", 0.1221, 0.1777, 0.004], ["Al", 0.0401, 0.6546, 0.3573], ["O", 0.7096, 0.8553, 0.8405], ["Al", 0.1954, 0.2216, 0.3087], ["O", 0.7486, 0.4222, 0.3273], ["O", 0.2748, 0.8763, 0.2878], ["O", 0.8227, 0.2094, 0.4402], ["O", 0.1681, 0.3111, 0.5859], ["Dy", 0.3994, 0.8975, 0.1188], ["O", 0.7047, 0.8023, 0.5127], ["O", 0.4319, 0.4943, 0.0534], ["Dy", 0.3628, 0.0325, 0.3793], ["O", 0.7633, 0.6811, 0.3308], ["O", 0.0281, 0.4502, 0.7548], ["O", 0.0445, 0.2693, 0.3028], ["O", 0.1973, 0.6172, 0.6907], ["Dy", 0.0118, 0.229, 0.5003], ["O", 0.7968, 0.5713, 0.862], ["O", 0.9946, 0.5704, 0.0236], ["Al", 0.6587, 0.0394, 0.1329], ["O", 0.5406, 0.1315, 0.4391], ["O", 0.8676, 0.2624, 0.8525], ["Al", 0.5578, 0.1743, 0.2924], ["O", 0.9826, 0.0416, 0.1666], ["O", 0.1573, 0.3968, 0.9639], ["O", 0.3815, 0.5096, 0.3074], ["Dy", 0.5715, 0.5204, 0.5941], ["O", 0.2303, 0.082, 0.7911], ["Dy", 0.4645, 0.3666, 0.8832], ["Dy", 0.6835, 0.1438, 0.5685], ["O", 0.8554, 0.8084, 0.673]]}, "structure_after_r2scan": {"lattice_angstrom": [[11.132, -0.134, 0.066], [-0.134, 11.605, 0.295], [0.066, 0.295, 11.169]], "sites_fractional": [["Al", 0.3664, 0.1327, 0.8525], ["O", 0.1568, 0.9244, 0.0449], ["O", 0.3972, 0.6227, 0.5562], ["Dy", 0.1051, 0.5043, 0.5573], ["O", 0.5093, 0.045, 0.2101], ["Dy", 0.104, 0.9405, 0.2948], ["O", 0.1055, 0.8713, 0.4897], ["O", 0.1239, 0.1018, 0.4193], ["Dy", 0.8318, 0.4373, 0.7291], ["O", 0.1992, 0.5595, 0.1302], ["O", 0.9574, 0.0193, 0.901], ["O", 0.3292, 0.7525, 0.0125], ["O", 0.6523, 0.3365, 0.9736], ["Dy", 0.1218, 0.281, 0.8133], ["O", 0.9803, 0.6645, 0.4969], ["Al", 0.4107, 0.6367, 0.9615], ["Dy", 0.3481, 0.2396, 0.6029], ["Dy", 0.3592, 0.6986, 0.3701], ["Dy", 0.6067, 0.0227, 0.8567], ["O", 0.3455, 0.8247, 0.6995], ["Dy", 0.046, 0.4177, 0.1322], ["O", 0.9295, 0.4051, 0.5321], ["O", 0.5693, 0.4804, 0.775], ["Dy", 0.1237, 0.5645, 0.8652], ["O", 0.5687, 0.6801, 0.9458], ["Al", 0.3187, 0.4712, 0.1603], ["O", 0.0325, 0.7744, 0.2519], ["Al", 0.7889, 0.3631, 0.4744], ["O", 0.0894, 0.7471, 0.9056], ["Dy", 0.2396, 0.8879, 0.8609], ["O", 0.5919, 0.6975, 0.6986], ["O", 0.6125, 0.9112, 0.0454], ["Dy", 0.9274, 0.8355, 0.8403], ["Al", 0.2595, 0.2031, 0.0825], ["Dy", 0.145, 0.0181, 0.6088], ["O", 0.3204, 0.294, 0.7888], ["Al", 0.4155, 0.3678, 0.3698], ["Al", 0.6752, 0.7949, 0.9763], ["O", 0.1807, 0.61, 0.3959], ["O", 0.4602, 0.8663, 0.4576], ["O", 0.8641, 0.308, 0.1037], ["O", 0.2443, 0.3289, 0.1716], ["Al", 0.8951, 0.1199, 0.7933], ["O", 0.5057, 0.3096, 0.2589], ["O", 0.2476, 0.1087, 0.2153], ["Dy", 0.6636, 0.3866, 0.1593], ["Al", 0.8058, 0.5662, 0.2894], ["O", 0.7008, 0.34, 0.6063], ["O", 0.0893, 0.8778, 0.7221], ["O", 0.5026, 0.1657, 0.7537], ["Al", 0.3254, 0.6759, 0.6817], ["Al", 0.7819, 0.2509, 0.9809], ["O", 0.341, 0.0389, 0.5623], ["Al", 0.6348, 0.6096, 0.8205], ["O", 0.723, 0.1067, 0.9955], ["O", 0.9609, 0.5428, 0.2805], ["Al", 0.0562, 0.7687, 0.6067], ["O", 0.7605, 0.0809, 0.7307], ["O", 0.3072, 0.2545, 0.399], ["O", 0.3355, 0.6037, 0.8271], ["O", 0.4109, 0.9898, 0.9163], ["Dy", 0.6509, 0.8382, 0.3517], ["Al", 0.8249, 0.6962, 0.5367], ["O", 0.5679, 0.9544, 0.6643], ["O", 0.8214, 0.7554, 0.0081], ["O", 0.4667, 0.3725, 0.517], ["Dy", 0.8729, 0.1628, 0.2533], ["O", 0.5056, 0.7657, 0.2412], ["Dy", 0.1263, 0.7275, 0.0919], ["Al", 0.8364, 0.605, 0.0118], ["O", 0.7599, 0.565, 0.5979], ["O", 0.7475, 0.9808, 0.2554], ["O", 0.7532, 0.557, 0.1401], ["O", 0.3881, 0.2035, 0.9934], ["O", 0.0059, 0.1435, 0.6799], ["Al", 0.0549, 0.0393, 0.0267], ["O", 0.6878, 0.1917, 0.1997], ["Al", 0.4305, 0.9169, 0.6014], ["Al", 0.6623, 0.8326, 0.6754], ["O", 0.1366, 0.1687, 0.9923], ["Al", 0.0395, 0.6546, 0.3499], ["O", 0.7106, 0.8554, 0.8274], ["Al", 0.1866, 0.2177, 0.3064], ["O", 0.7325, 0.4361, 0.3484], ["O", 0.2872, 0.8701, 0.2757], ["O", 0.8163, 0.2131, 0.4461], ["O", 0.1677, 0.322, 0.5946], ["Dy", 0.4141, 0.8901, 0.1152], ["O", 0.733, 0.8257, 0.536], ["O", 0.4231, 0.4956, 0.0375], ["Dy", 0.3693, 0.0238, 0.3691], ["O", 0.7664, 0.6821, 0.3741], ["O", 0.0271, 0.4586, 0.7433], ["O", 0.041, 0.2801, 0.2995], ["O", 0.1643, 0.6572, 0.6627], ["Dy", 0.0113, 0.2394, 0.5054], ["O", 0.7784, 0.5679, 0.87], ["O", 0.9851, 0.5688, 0.0193], ["Al", 0.6647, 0.0358, 0.1331], ["O", 0.5379, 0.1257, 0.4336], ["O", 0.8776, 0.2601, 0.851], ["Al", 0.5605, 0.1712, 0.2858], ["O", 0.9902, 0.0475, 0.1694], ["O", 0.1407, 0.3983, 0.9548], ["O", 0.3855, 0.5019, 0.2982], ["Dy", 0.5671, 0.5222, 0.5856], ["O", 0.238, 0.0793, 0.7768], ["Dy", 0.4673, 0.3651, 0.8992], ["Dy", 0.6486, 0.1566, 0.5931], ["O", 0.9049, 0.7517, 0.6733]]}, "run_times": ["r²SCAN and HSE06 on the channel's crystal in our DFT code (8 atoms): 8 s on 16 vCPUs (Intel Xeon).", "melt, quench and vibrations of the glass with PET-MAD, 6 runs (110 atoms): 908 to 1,233 s each on 4 vCPUs (Intel Xeon).", "r²SCAN relaxation of the glass in our DFT code, 6 runs (110 atoms): 151 to 735 s each on 16 vCPUs (AMD EPYC, Intel Xeon).", "levels of the glass in our DFT code, once with HSE06 and twice with dielectric-dependent PBE0, 6 runs (110 atoms): 207 to 403 s each on 16 vCPUs (AMD EPYC, Intel Xeon).", "melt and quench of the insulator on the channel with PET-MAD, 10 runs (280 atoms): 691 to 2,024 s each on 16 vCPUs (AMD EPYC, Intel Xeon).", "r²SCAN relaxation of the stack in our DFT code, 10 runs (376 atoms): 154 to 596 s each on 16 vCPUs (AMD EPYC, Intel Xeon)."]}